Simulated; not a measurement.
{"formula": "YPdAl4", "space_group": "Cmcm", "property": "relaxed structure and formation energy", "method": {"name": "r²SCAN", "program": "dft", "known_error": "On alloys and other crystals with few anions or none in our tests, it missed measured formation enthalpies by 0.05 eV per atom and volumes by 1.5% on average. Its competing phases and elements may have used any of our builds. Put on one zero, their energies agreed within 0.13 meV per atom in nine of ten, but about one magnetic run in fifty ended in another state."}, "notes": ["A learned potential took the relaxation's first steps, and DFT finished it. No distortion of lower symmetry was looked for, except any that an order of spins or orbitals brings, so the crystal may be unstable against one.", "The hull is built from a list of measured and predicted phases of these elements, in the same method. Most of those were relaxed by a learned potential and then loosely by DFT, which in a few left the potential's cell as it was.", "In our tests the cohesive energies of 22 transition metals missed by 0.4 eV per atom on average, and a compound carries its elements' errors in proportion.", "The states at the Fermi level are averaged over about 0.1 eV.", "A label such as Al1 counts that element's sites, in the structure's order.", "The formation energy is relative to hcp Y (ferromagnetic in r²SCAN, unlike the real metal; the moments lower that metal by about 40 meV per Y atom), fcc Pd (ferromagnetic in r²SCAN, unlike the real metal; the moments lower that metal by about 10 meV per Pd atom) and fcc Al.", "Our list of phases has no other structure of this formula, so none was compared."], "structure": {"cell": {"a": 4.164, "b": 15.588, "c": 6.742}, "sites": [["Y", "4c", 0, 0.3824, 0.25], ["Pd", "4c", 0, 0.7266, 0.25], ["Al", "4a", 0, 0, 0], ["Al", "4c", 0, 0.5712, 0.25], ["Al", "8f", 0, 0.1819, 0.053]], "relaxed_in": "r²SCAN", "before_relaxation": {"source": "a calculated one from the Alexandria database", "space_group": "Cmcm", "cell": {"a": 4.206, "b": 15.669, "c": 6.742}, "sites": [["Y", "4c", 0, 0.3821, 0.25], ["Pd", "4c", 0, 0.7257, 0.25], ["Al", "4a", 0, 0, 0], ["Al", "4c", 0, 0.5698, 0.25], ["Al", "8f", 0, 0.1812, 0.0525]]}}, "values": {"formation_energy_eV_per_atom": -0.639, "energy_above_hull_meV_per_atom": 42, "cohesive_energy_eV_per_atom": 4.4, "band_gap_eV": 0.0, "states_at_fermi_level_per_eV_per_atom": 0.31, "unenhanced_sommerfeld_coefficient_mJ_per_K2_per_mol_of_atoms": 0.73, "density_g_per_cm3": 4.6, "volume_Å3_per_atom": 18.23, "magnetic_order": "none", "dimensions_of_bonding": 3, "is_polar": false, "nearest_neighbours_Å": {"Pd–Al": 2.42, "Al–Al": 2.66, "Y–Al": 2.94}, "neighbours": {"Y": "13 Al at 2.94 to 3.45 Å and 2 Pd at 3.20 Å", "Pd": "7 Al (1 at 2.42, 2 at 2.49 and 4 at 2.57 Å) and 2 Y at 3.20 Å", "Al1": "6 Al (2 at 2.86 and 4 at 2.90 Å) and 4 Y at 3.25 Å", "Al2": "1 Pd at 2.42 Å, 8 Al (4 at 2.90 and 4 at 3.01 Å) and 3 Y (1 at 2.94 and 2 at 3.45 Å) [distorted cuboctahedron]", "Al3": "3 Pd (1 at 2.49 and 2 at 2.57 Å), 6 Al at 2.66 to 3.06 Å and 3 Y (2 at 3.08 and 1 at 3.40 Å)"}, "lowest_mixture_of_other_formulas": [{"formula": "Y4Pd9Al24", "space_group": "P-1", "share_of_atoms": 0.685, "formation_energy_eV_per_atom": -0.752, "structure_is_by_analogy": true}, {"formula": "YAl2", "space_group": "Fd-3m", "share_of_atoms": 0.167, "formation_energy_eV_per_atom": -0.581, "structure_is_from": "the Materials Project"}, {"formula": "YAl3", "space_group": "P6_3/mmc", "share_of_atoms": 0.148, "formation_energy_eV_per_atom": -0.468, "structure_is_from": "the Materials Project"}], "energy_above_that_mixture_meV_per_atom": 42}, "notes_on_the_results": {"notes": ["The relaxed crystal is itself among the listed phases, one built by analogy with a form of CePdAl₄.", "No lower state came from starting with parallel or opposed spins."]}, "run_times": {"relaxation_and_ground_state": ["The learned potential PET-MAD, first guess at the structure, which DFT may not use (12 atoms): 14 s on 4 vCPUs (AMD EPYC).", "r²SCAN single point, 8 runs (12 atoms): from 8 s (48 k-points, spin-polarised) to 22 s (160 k-points, spin-polarised, light settings) on 4 vCPUs (AMD EPYC), summing to 1.9 min.", "r²SCAN single point, 4 runs (24 atoms, spin-polarised, light settings): from 12 s (80 k-points) to 18 s (96 k-points) on 16 vCPUs (AMD EPYC), summing to 61 s.", "r²SCAN relaxation, 2 runs (12 atoms): 9 s (162 k-points, 5 steps) and 16 s (384 k-points, 6 steps) on 16 vCPUs (AMD EPYC).", "r²SCAN single point with band energies (12 atoms, 240 k-points, bands at 217 k-points): 10 s on 16 vCPUs (AMD EPYC).", "Together these used 34 vCPU-minutes."]}}